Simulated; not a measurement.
{"material": "Pnma TiSi(210) on P-31c Ti₃O(10-10)", "family": "joints between two conductors", "design": {"substrate": "Ti3O", "film": "TiSi", "fit": 1}, "method": "One abrupt interface between two stoichiometric slabs in vacuum, at 0 K, with the film strained to the substrate. Indices are on the axes of each space group's standard setting. Each crystal was relaxed beforehand in r²SCAN+rVV10 in VASP. The learned potential PET-MAD ranked its faces and endings, and with D3 chose the arrangement, and but for magnetic metals and some other magnets set the film's thinning and inner displacements and each slab's far face, which DFT holds as they are. r²SCAN+rVV10 in our DFT code (PAW, 480 eV, dipole correction) relaxed up to 6 Å on each side of the interface, and the same atoms of each slab alone, for up to three pairs of endings. The values are those of the pair with the highest work of separation less the cost of its two cuts, which is the potential's less what the bare slabs gain in DFT.", "check_against_measurements": {"summary": "The works were compared with published values for 30 pairs. The 6 pairs of solid elements, whose values rest on estimated surface energies, were 0.27 J/m² off (root mean square), but the 24 of a metal on a carbide, nitride or boride, mostly measured as liquid drops and then raised by 28% (the median by which the solid metals' calculated surface energies exceed their liquids' measured surface tensions), were 1.3 J/m² too high on average, and their differences hardly beat predicting none (1.15 against 1.26 J/m²). The work functions of 41 faces, nearly all of elements, were 0.31 eV off, and 0.11 eV too low on average. Works between other compounds, and the distance, are unchecked. About a fifth of the library was added after this comparison: most of its magnets, ordered alloys and semimetals, every crystal of over 24 atoms, and those with Pr, Nd or a noble gas.", "properties": {"work of separation": {"bar": "missed, with an error in a change of 1.18 J/m², against a bar of 0.45 and 1.44 for predicting no change", "least_change_taken_as_resolved": "1.45 J/m²"}, "contact potential": {"bar": "missed, with an error in a change of 0.41 eV, against a bar of 0.30 and 0.82 for predicting no change", "least_change_taken_as_resolved": "0.45 eV"}}}, "warnings": ["Nothing tests how far the two crystals would react in time, or whether this interface could be grown. Other faces, endings or oxygen contents can give very different values."], "substrate": {"formula": "Ti3O", "space_group": "P-31c", "lattice_lengths_A": [5.127, 5.127, 9.462], "face": "(10-10)", "cells_in_the_ending": 1, "outer_planes_before_relaxing": "Ti₄O, Ti₄O₂ at 1.5 Å, Ti₄O at 3.0 Å", "on_the_relaxed_bare_face": "each element's outermost atom lies at a depth of 0.0 Å for O and 0.0 Å for Ti", "bare_work_function_eV": 3.24}, "film": {"formula": "TiSi", "space_group": "Pnma", "lattice_lengths_A": [6.5, 3.627, 4.988], "face": "(210)", "cells_in_the_ending": 1, "outer_planes_before_relaxing": "Ti₂Si₂, Ti₂Si₂ at 0.7 Å, Ti₂Si₂ at 2.5 Å", "on_the_relaxed_bare_face": "each element's outermost atom lies at a depth of 0.0 Å for Si and 0.4 Å for Ti", "note": "The lattice lengths are the unstrained crystal's, and the bare levels the strained film's.", "bare_work_function_eV": 4.52}, "fit": "1 cell of TiSi(210) on 1 of Ti₃O(10-10), with [001] along [1-210], in 48.5 Å² and 88 atoms; the film is strained by +2.8% and −2.9% in the plane and −0.1% along its normal", "values": {"work_of_separation_J_per_m2": 3.17, "shortest_distance_across_A": 2.1, "contact_potential_eV": 1.28}, "standard_errors": {}, "definitions": {"work_of_separation_J_per_m2": "The energy to part the interface into two relaxed slabs, with the film still strained.", "shortest_distance_across_A": "The shortest distance between an atom of the substrate and one of the film.", "contact_potential_eV": "The film's work function less the substrate's, on the bare faces that join."}, "search": ["the learned potential PET-MAD, with D3's dispersion, relaxed 32 placings, and has a work of separation of 3.65 J/m² for this one", "Ti₃O ends, before relaxing and in one cell of its face, in Ti₄O, Ti₄O₂ at 1.5 Å, Ti₄O at 3.0 Å", "TiSi ends, before relaxing and in one cell of its face, in Ti₂Si₂, Ti₂Si₂ at 0.7 Å, Ti₂Si₂ at 2.5 Å"], "other_endings": [], "bonding": "shortest distance across 2.10 Å (Ti–O, the film's atom first); contacts within 1.17 times their covalent radii and 0.7 Å of both atoms' shortest: Ti–O 2.1 per nm² at 2.10 Å, Si–Ti 12.4 per nm² at 2.37–2.88 Å, Ti–Ti 10.3 per nm² at 2.74–3.25 Å", "structure": {"cell_A": [[5.127, 0.0, 0.0], [0.0, 9.462, 0.0], [0.0, 0.0, 38.4]], "symbols": "Ti Ti O Ti Ti Ti Ti O O Ti Ti Ti Ti O Ti Ti Ti Ti O Ti Ti Ti Ti O O Ti Ti Ti Ti O Ti Ti Ti Ti O Ti Ti Ti Ti O O Ti Ti Ti Ti O Ti Ti Si Si Ti Ti Ti Ti Si Si Si Si Ti Ti Ti Ti Si Si Si Si Ti Ti Ti Ti Si Si Si Si Ti Ti Ti Ti Si Si Si Si Ti Ti Ti Ti Si Si", "substrate_atoms": 48, "positions_from_the_learned_potential_A": [[4.15, 5.91, 7.16], [0.98, 8.28, 7.16], [2.56, 2.37, 7.16], [1.0, 3.55, 7.18], [4.12, 1.18, 7.18], [3.48, 3.65, 8.49], [1.64, 1.08, 8.48], [5.13, 7.1, 8.5], [5.12, 2.37, 8.52], [1.68, 5.84, 8.59], [3.44, 8.35, 8.6], [4.26, 5.86, 10.02], [0.86, 8.33, 10.02], [2.56, 7.1, 10.05], [0.83, 3.6, 10.04], [4.29, 1.13, 10.04], [1.74, 5.84, 11.51], [3.39, 8.36, 11.51], [0.0, 2.37, 11.5], [3.43, 3.62, 11.52], [1.7, 1.11, 11.52], [0.87, 3.62, 12.94], [4.26, 1.11, 12.94], [2.56, 7.1, 12.97], [2.56, 2.37, 12.97], [4.26, 5.84, 13.0], [0.87, 8.35, 13.0], [1.69, 5.85, 14.43], [3.42, 8.34, 14.44], [5.12, 7.1, 14.45], [3.37, 3.64, 14.43], [1.72, 1.11, 14.43], [4.31, 5.88, 15.96], [0.84, 8.35, 15.91], [2.54, 2.37, 15.87], [0.83, 3.6, 15.87], [4.22, 1.11, 15.97], [3.41, 3.64, 17.3], [1.62, 1.19, 17.34], [0.02, 7.13, 17.49], [5.03, 2.38, 17.4], [1.7, 5.86, 17.43], [3.46, 8.4, 17.54], [4.25, 5.94, 18.95], [0.95, 8.45, 18.77], [2.55, 7.06, 18.78], [0.94, 3.58, 18.65], [4.0, 1.31, 18.96], [4.69, 7.17, 31.24], [3.64, 2.44, 31.24], [3.49, 4.9, 30.77], [4.83, 0.17, 30.77], [2.24, 7.65, 30.39], [0.96, 2.92, 30.39], [0.99, 5.44, 30.55], [2.21, 0.71, 30.55], [4.78, 4.58, 28.66], [3.55, 9.31, 28.66], [3.54, 2.35, 28.56], [4.79, 7.08, 28.56], [2.26, 5.12, 28.08], [0.94, 0.39, 28.08], [1.09, 2.88, 27.89], [2.11, 7.61, 27.88], [4.71, 2.0, 26.27], [3.62, 6.73, 26.27], [3.52, 9.23, 26.11], [4.8, 4.5, 26.11], [2.24, 2.53, 25.65], [0.96, 7.27, 25.65], [1.05, 0.31, 25.51], [2.16, 5.04, 25.52], [4.71, 8.89, 23.86], [3.6, 4.17, 23.83], [3.49, 6.66, 23.73], [4.82, 1.93, 23.73], [2.24, 9.43, 23.25], [0.93, 4.71, 23.28], [1.03, 7.2, 23.09], [2.16, 2.48, 23.09], [4.6, 6.32, 21.46], [3.66, 1.57, 21.47], [3.46, 4.05, 21.18], [4.89, 8.81, 21.32], [2.16, 6.81, 20.81], [1.0, 2.01, 20.9], [0.9, 4.59, 20.79], [2.35, 9.32, 20.65]], "relaxed_positions_A": [[4.15, 5.91, 7.16], [0.98, 8.28, 7.16], [2.56, 2.37, 7.16], [1.0, 3.55, 7.18], [4.12, 1.18, 7.18], [3.48, 3.65, 8.49], [1.64, 1.08, 8.48], [5.13, 7.1, 8.5], [5.12, 2.37, 8.52], [1.68, 5.84, 8.59], [3.44, 8.35, 8.6], [4.26, 5.86, 10.02], [0.86, 8.33, 10.02], [2.56, 7.1, 10.05], [0.83, 3.6, 10.04], [4.29, 1.13, 10.04], [1.74, 5.84, 11.51], [3.39, 8.36, 11.51], [0.0, 2.37, 11.5], [3.43, 3.62, 11.52], [1.7, 1.11, 11.52], [0.87, 3.62, 12.94], [4.26, 1.11, 12.94], [2.56, 7.1, 12.97], [2.56, 2.37, 12.97], [4.26, 5.84, 13.0], [0.87, 8.35, 13.0], [1.69, 5.85, 14.43], [3.43, 8.35, 14.44], [5.12, 7.1, 14.46], [3.37, 3.64, 14.43], [1.72, 1.11, 14.43], [4.31, 5.88, 15.95], [0.85, 8.34, 15.92], [2.53, 2.36, 15.88], [0.82, 3.6, 15.86], [4.21, 1.11, 15.98], [3.4, 3.63, 17.29], [1.62, 1.15, 17.34], [0.01, 7.11, 17.48], [5.03, 2.36, 17.4], [1.71, 5.84, 17.47], [3.48, 8.41, 17.56], [4.27, 5.92, 18.96], [0.98, 8.38, 18.79], [2.58, 7.05, 18.81], [0.95, 3.51, 18.67], [3.97, 1.37, 18.97], [4.69, 7.25, 31.29], [3.64, 2.52, 31.29], [3.5, 4.98, 30.81], [4.83, 0.24, 30.81], [2.24, 7.73, 30.43], [0.96, 3.0, 30.43], [0.99, 5.52, 30.59], [2.21, 0.78, 30.59], [4.78, 4.65, 28.7], [3.55, 9.38, 28.7], [3.54, 2.42, 28.61], [4.79, 7.15, 28.61], [2.26, 5.19, 28.12], [0.94, 0.46, 28.12], [1.09, 2.95, 27.93], [2.12, 7.68, 27.93], [4.71, 2.08, 26.32], [3.62, 6.81, 26.32], [3.53, 9.31, 26.16], [4.8, 4.58, 26.16], [2.24, 2.61, 25.7], [0.97, 7.34, 25.7], [1.05, 0.38, 25.55], [2.16, 5.11, 25.55], [4.72, 8.92, 23.9], [3.6, 4.2, 23.87], [3.49, 6.7, 23.75], [4.83, 1.97, 23.76], [2.25, 9.44, 23.29], [0.94, 4.71, 23.31], [1.03, 7.22, 23.12], [2.17, 2.49, 23.14], [4.62, 6.3, 21.47], [3.66, 1.55, 21.5], [3.47, 4.02, 21.2], [4.88, 8.78, 21.32], [2.17, 6.79, 20.85], [1.01, 2.0, 20.95], [0.9, 4.56, 20.8], [2.34, 9.31, 20.67]], "largest_force_eV_per_A": 0.027}, "run_times": ["structure search with the learned potential PET-MAD and D3 (88 atoms): 259 s on 16 vCPUs (AMD EPYC).", "r²SCAN+rVV10 relaxation of a slab in our DFT code, 3 runs (40 to 88 atoms): 63 to 165 s each on 16 vCPUs (AMD EPYC).", "r²SCAN+rVV10 single point of a slab in our DFT code, 3 runs (40 to 88 atoms): 28 to 128 s each on 16 vCPUs (AMD EPYC, Intel Xeon)."]}